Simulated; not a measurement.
{"formula": "TlCdHfF7", "space_group": "Cmcm", "property": "effective masses", "method": {"name": "r²SCAN without spin–orbit coupling or phonons, as the bare bands' conductivity masses, averaged over each edge's carriers at 300 K", "program": "The DFT code and BoltzTraP2 26.3.1"}, "notes": ["A carrier's mass is the harmonic mean over directions.", "The distance to the next band is the least at one k-point, among the states within 0.1 eV of the edge.", "Spin–orbit coupling on its heavy atoms can change the masses markedly.", "Coordinates of k are in the reciprocal axes of the conventional cell.", "The remaining notes are on the crystal's structure and ground state.", "The gap of a halide in r²SCAN is typically 25 to 35% too narrow, by our tests.", "With spin–orbit coupling a gap in r²SCAN is usually too narrow, so it needn't be nearer the real one than the gap without."], "caution": "Some of these results are doubtful; see the notes after them.", "values": {"electron_mass_mₑ": 0.98, "electron_masses_by_direction_mₑ": {"along c": 0.72, "along a": 1.2, "along b": 1.2}, "electron_density_of_states_mass_mₑ": 1.6, "effective_density_of_conduction_states_at_300_K_per_cm3": 4.9e+19, "conduction_bottom_at": "zone-boundary point k = (0, 1, 0)", "distance_to_the_next_conduction_band_eV": 0.63, "hole_mass_mₑ": 5.4, "hole_masses_by_direction_mₑ": {"along b": 2.6, "along a": 8.3, "along c": 19}, "hole_density_of_states_mass_mₑ": 11, "effective_density_of_valence_states_at_300_K_per_cm3": 9.3e+20, "valence_top_at": "zone-boundary point k = (0, 1, 0)", "distance_to_the_next_valence_band_eV": 0.0}, "structure": {"cell": {"a": 6.815, "b": 11.052, "c": 8.491}, "sites": [["Tl", "4a", 0, 0, 0], ["Cd", "4c", 0, 0.3082, 0.25], ["Hf", "4c", 0, 0.6932, 0.25], ["F", "4c", 0, 0.5101, 0.25], ["F", "8f", 0, 0.2967, 0.5141], ["F", "8g", 0.1767, 0.8489, 0.25], ["F", "8g", 0.2055, 0.1415, 0.25]], "relaxed_in": "r²SCAN", "starting_structure": "a calculated one from the Materials Project"}, "ground_state": {"method": "r²SCAN", "program": "dft", "energy_above_hull_meV_per_atom": 0, "magnetic_order": "none"}, "notes_on_the_results": {"notes": ["Two bands meet at the valence top, to within 5 meV."], "on_the_method": {"known_error": "We have no test on bands as narrow as its holes', whose masses depend strongly on the functional, and whose real carriers often hop as small polarons."}}, "run_times": {"this_property": ["r²SCAN single point with band energies, 5 runs (20 atoms, 36 k-points): from 9 s (bands at 37 k-points) to 47 s (bands at 320 k-points) on 16 vCPUs (Intel Xeon), summing to 2.5 min.", "BoltzTraP2, band interpolation and Boltzmann transport (20 atoms, 5 bands, 477 irreducible k-points): 4 s on 4 vCPUs (Intel Xeon).", "Together these used 41 vCPU-minutes."]}}